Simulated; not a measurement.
{"formula": "BeSiSb2", "space_group": "I-42d", "property": "surface energy and band edges", "of": {"face": "(1 0 1)", "terminations": ["Sb, with Be at 0.65 Å beneath it as cut", "Be, with Sb at 0.54 Å beneath it as cut"]}, "method": {"name": "r²SCAN+rVV10 on a slab, with HSE06 for the band edges that are marked so", "program": "dft", "known_error": "We haven't tested such a face's values against measurement."}, "notes": ["The surface stress is rough: in our test on one face of a metal, it went from 0.8 to 1.9 N/m with the mesh and the thickness.", "The cut breaks 8.0 Be–Sb (2.44 Å) and 2.7 Si–Sb (2.58 Å) bonds per nm², for the two new faces together.", "The slab's two sides differ, so its energy and stress are their means, and any pair of numbers is in the order of the terminations.", "The slab is bare and stoichiometric. A learned potential (PET-OMat) chose its cut and starting positions, from which r²SCAN+rVV10 relaxed it, with its middle held. A reconstruction may have been missed.", "The remaining notes are on the crystal's structure and ground state.", "Without spin–orbit coupling, a narrow gap in r²SCAN+rVV10 of a compound of Sb, Te, Hg or Tl can be too wide as well as too narrow.", "With spin–orbit coupling a gap in r²SCAN+rVV10 is usually too narrow, so it needn't be nearer the real one than the gap without."], "caution": "Some of these results are doubtful; see the notes after them.", "structure": {"cell": {"a": 5.795, "c": 11.588}, "sites": [["Be", "4a", 0, 0, 0], ["Si", "4b", 0, 0, 0.5], ["Sb", "8d", 0.2283, 0.25, 0.125]], "relaxed_in": "r²SCAN+rVV10", "starting_structure": "a calculated one from the Alexandria database", "slab": {"atoms": 32, "thickness_A": 20.7, "surface_cell": {"a": 5.79, "b": 7.1, "gamma": 114.1}}}, "values": {"mean_surface_energy_J_per_m2": 1.09, "ionisation_energy_eV": null, "electron_affinity_eV": null, "mean_tensile_surface_stress_averaged_over_directions_N_per_m": 1.2, "outer_atoms_move_out_from_slab_middle_A": [{"Sb": -0.01}, {"Be": -0.79}]}, "ground_state": {"method": "r²SCAN+rVV10", "program": "dft", "energy_above_hull_meV_per_atom": 39, "magnetic_order": "none"}, "notes_on_the_results": {"notes": ["Once relaxed, the slab seems to have an electric field inside, which tilts its levels from one face to the other. So its levels are unreliable, and aren't given as values.", "The slab has no gap, because its faces have states of their own or charge passes between them. Moments or a larger reconstruction could open a gap and lower the energy.", "The values leave out spin–orbit coupling, which takes the crystal's gap from 0.58 to 0.40 eV, and can move both band edges.", "Another cut of this face gives 0.96 J/m²."]}, "run_times": {"this_property": ["The learned potential PET-OMat, first guess at the structure, which DFT may not use (8 atoms): 8 s on 4 vCPUs (Intel Xeon).", "The learned potential PET-OMat, screening and relaxations of candidate slabs, 4 runs (at most 128 atoms): from 41 s (1 face) to 5.8 min (13 faces) on 16 vCPUs (AMD EPYC), summing to 8.7 min.", "r²SCAN+rVV10 relaxation in a fixed cell (24 atoms, 16 k-points, cell with vacuum, 5 steps): 82 s on 4 vCPUs (Intel Xeon 6975P-C).", "r²SCAN+rVV10 relaxation in a fixed cell, 10 runs (cell with vacuum): from 32 s (24 atoms, 16 k-points, 5 steps) to 75 s (32 atoms, 42 k-points, 5 steps) on 16 vCPUs, summing to 9.2 min.", "r²SCAN+rVV10 single point, 7 runs: from 9 s (8 atoms, 144 k-points) to 2.8 min (48 atoms, 15 k-points, cell with vacuum) on 4 vCPUs, summing to 5.8 min.", "r²SCAN+rVV10 single point, 20 runs: from 10 s (24 atoms, 12 k-points, cell with vacuum) to 2.3 min (64 atoms, 49 k-points, cell with vacuum) on 16 vCPUs (AMD EPYC), summing to 15 min.", "r²SCAN+rVV10 single point with band energies, 4 runs (cell with vacuum): from 57 s (40 atoms, 16 k-points, bands at 20 k-points) to 2.0 min (64 atoms, 15 k-points, bands at 22 k-points) on 16 vCPUs (AMD EPYC), summing to 6.7 min.", "r²SCAN+rVV10 single point with band energies, 2 runs (8 atoms, bands at 1 k-point): 9 s (75 k-points) and 10 s (5×5×5 k-mesh) on 4 vCPUs (AMD EPYC).", "HSE06 single point with band energies (8 atoms, 75 k-points, bands at 2 k-points): 16 s on 16 vCPUs (AMD EPYC).", "HSE06 single point, 5 runs (cell with vacuum): from 39 s (24 atoms, 9 k-points) to 2.5 min (48 atoms, 6 k-points) on 16 vCPUs (AMD EPYC), summing to 8.4 min.", "Together these used 13 vCPU-hours.", "These runs were for 6 cuts of its faces together."]}}